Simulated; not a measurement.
{"formula": "Sc5InAl4", "space_group": "P4/mmm", "property": "Bader charges", "method": {"name": "r²SCAN, with Bader's analysis of the density", "program": "our DFT code", "known_error": "In our tests on over 100 crystals, our DFT code's and VASP's mean charges of an element differed by 0.01 e in the median, and by about 0.3 e at most, in perchlorates, where our DFT code's match a calculation with all the electrons."}, "notes": ["A Bader charge is not an oxidation state: in a salt it's usually smaller, and in an alloy it also counts how the atoms share the space.", "Our own script averages the atoms' charges, and gives any maximum of the density on a bond between two like atoms of a non-metal or metalloid to those atoms.", "Electrons between the atoms, as in an electride, count as an atom's unless the density has a maximum there."], "structure": {"cell": {"a": 3.384, "c": 17.275}, "sites": [["Sc", "1a", 0, 0, 0], ["Sc", "2g", 0, 0, 0.1931], ["Sc", "2g", 0, 0, 0.3897], ["In", "1d", 0.5, 0.5, 0.5], ["Al", "2h", 0.5, 0.5, 0.0964], ["Al", "2h", 0.5, 0.5, 0.2908]], "relaxed_in": "r²SCAN", "starting_structure": "a calculated one from the Alexandria database"}, "values": {"mean_charges_e": {"Sc": 1.28, "In": -1.23, "Al": -1.3}, "mean_basin_volumes_Å3": {"Sc": 12.8, "In": 29.7, "Al": 26.0}}, "ground_state": {"method": "r²SCAN", "program": "our DFT code", "energy_above_hull_meV_per_atom": 20, "magnetic_order": "none"}, "run_times": {"this_property": ["Our DFT code, r²SCAN single point with Bader charges (10 atoms, 484 k-points): 16 s on 4 vCPUs (AMD EPYC)."]}}